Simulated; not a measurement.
{"formula": "NbVAl", "space_group": "Imma", "property": "orbital make-up of the electronic states", "method": {"name": "r²SCAN, with Löwdin's projections of the states", "program": "our DFT code", "known_error": "In our tests on 61 crystals, our DFT code and VASP agreed within 0.05 eV on a centre and 1 point on a share nine times in ten, but another choice of orbitals often changes a share by 10 to 60% of itself, and typically moves a centre by 0.1 eV, or by 0.3 for an early metal's d and 0.7 for a metal's p."}, "notes": ["Our DFT code projects the states on free atoms' orbitals, made orthogonal by Löwdin's method, and our own script averages over energy, so counts and shares are approximate.", "A shell's centre is the mean energy of the middle 80% of its filled states, over all its element's atoms, and its marks are the means around their 10% and 90% points. Its count includes its share of the bonds, so a formally empty shell has one too.", "Energies are from the Fermi level, and states are counted down to −17 eV. A shell may have gaps between its marks, so its centre is a mean and needn't be a level. Weight in a distant band can pull a mark far out, and the centre too.", "Densities of states are of both spins, and are converged to about 5%, except beside narrow peaks and in dips. Those at the Fermi level are averaged over about 0.1 eV, so beside a steep edge they take in its tail.", "The rest of the states lies in shells that aren't named, such as most elements' outer s, or in no orbital, as between the atoms. Most metals' empty p shells aren't projected on, so their neighbours' counts and shares take in part of that weight."], "caution": "The crystal's structure or ground state is in some doubt; see the notes after the results.", "values": {"filled_shells": {"Nb 4d": {"electrons_per_atom": 4.3, "centre_eV": -1.67, "lower_mark_eV": -4.0, "upper_mark_eV": -0.4}, "V 3d": {"electrons_per_atom": 4.0, "centre_eV": -1.44, "lower_mark_eV": -3.3, "upper_mark_eV": -0.4}, "Al 3p": {"electrons_per_atom": 2.4, "centre_eV": -2.87, "lower_mark_eV": -5.9, "upper_mark_eV": -0.9}}, "states_at_the_fermi_level_per_eV_per_atom": 0.72, "mean_states_per_eV_per_atom_in_ranges_from_the_fermi_level": {"−1.5 to 0 eV": 1.19, "−0.3 to 0 eV": 0.67, "0 to 0.3 eV": 0.84, "0 to 1.5 eV": 0.76}, "shares_at_the_fermi_level_percent": {"Nb 4d": 47, "V 3d": 38, "Al 3p": 7, "the rest": 9}, "states_at_the_fermi_level_per_eV_per_atom_of_its_element": {"Nb 4d": 1.0, "V 3d": 0.81, "Al 3p": 0.15}}, "structure": {"cell": {"a": 4.91, "b": 5.168, "c": 7.401}, "sites": [["Nb", "4e", 0, 0.25, 0.6307], ["V", "4c", 0.25, 0.25, 0.25], ["Al", "4a", 0, 0, 0]], "relaxed_in": "r²SCAN", "starting_structure": "a calculated one from the Alexandria database"}, "ground_state": {"method": "r²SCAN", "program": "our DFT code", "energy_above_hull_meV_per_atom": 107, "magnetic_order": "antiferromagnetic"}, "notes_on_the_results": {"notes": ["Within 1.5 eV of the Fermi level the density of states, per eV and atom and averaged over about 0.1 eV, is highest (1.78) at −1.20 eV. It stays above half of that from −2.28 to −0.28 eV, which reaches beyond those 1.5 eV. Within 1.5 eV of the Fermi level it is lowest (0.54) at +0.40 eV.", "The remaining notes are on the crystal's structure and ground state.", "Only some starts reach its moments, and DFT often gives such a metal moments that the real one lacks, so this one's may not be real."]}, "run_times": {"this_property": ["Our DFT code, r²SCAN single point with density of states (12 atoms, 245 k-points, 1,638-point k-mesh for the density of states, spin-polarised): 33 s on 16 vCPUs (AMD EPYC)."]}}